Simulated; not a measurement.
{"formula": "CsRuIO6", "space_group": "P312", "property": "effective masses", "method": {"name": "r²SCAN without spin–orbit coupling or phonons, as the bare bands' conductivity masses, averaged over each edge's carriers at 300 K", "program": "The DFT code and BoltzTraP2 26.3.1"}, "notes": ["A carrier's mass is the harmonic mean over directions.", "The distance to the next band is the least at one k-point, among the states within 0.1 eV of the edge.", "A density-of-states mass is that of one band with both spins which would hold as many carriers.", "Spin–orbit coupling on its heavy atoms can change the masses markedly.", "The moments are held in their order, which a real crystal may have lost at 300 K. Another order, even of nearly the same energy, can halve or double a heavy mass.", "Values are capped at 50 mₑ. A heavier mass is only rough, and the interpolation's noise can make it far too light.", "Coordinates of k are in the reciprocal axes of the conventional cell.", "The remaining notes are on the crystal's structure and ground state.", "The magnetic orders were compared without spin–orbit coupling, which is strong on Ru, and can change which is lowest.", "r²SCAN can choose the wrong magnetic order, or give one to a crystal that really has none."], "caution": "Some of these results are doubtful; see the notes after them.", "structure": {"cell": {"a": 5.222, "c": 6.793}, "sites": [["Cs", "1a", 0, 0, 0], ["Ru", "1d", "1/3", "2/3", 0.5], ["I", "1f", "2/3", "1/3", 0.5], ["O", "6l", 0.3924, 0.0091, 0.6613]], "relaxed_in": "r²SCAN", "starting_structure": "a calculated one from the Alexandria database"}, "values": {"electron_mass_mₑ": 22, "electron_masses_by_direction_mₑ": {"in the ab plane": 19, "along c": 33}, "electron_density_of_states_mass_mₑ": 12, "effective_density_of_conduction_states_at_300_K_per_cm3": 1e+21, "conduction_bottom_at": "M", "distance_to_the_next_conduction_band_of_its_spin_eV": 0.0, "distance_to_the_conduction_bottom_of_the_other_spin_eV": 1.1, "hole_mass_mₑ": 1.6, "hole_masses_by_direction_mₑ": {"in the ab plane": 1.1, "along c": "over 50"}, "hole_density_of_states_mass_mₑ": 3.1, "effective_density_of_valence_states_at_300_K_per_cm3": 1.4e+20, "valence_top_at": "near k = (0.66, −0.33, 0.15)", "distance_to_the_next_valence_band_of_its_spin_eV": 2.21, "distance_to_the_valence_top_of_the_other_spin_eV": 0.68}, "ground_state": {"method": "r²SCAN", "program": "dft", "energy_above_hull_meV_per_atom": 35, "magnetic_order": "ferromagnetic", "kind_of_order_is_decided_in_this_method": false}, "notes_on_the_results": {"notes": ["Holes, whose edge lies at a point near k = (0.66, −0.33, 0.15): 1.06 mₑ in the ab plane and 830 along c, with a harmonic mean of 1.59. Their density-of-states mass, that of one band with both spins which would hold as many carriers as all their valleys do, is 3.10 mₑ. At the edge's own wavevector, the next band of its spin lies 2.51 eV lower. Among the states within 0.1 eV of the edge, that vertical distance falls to about 2.21 eV. The other spin's edge lies about 0.68 eV lower.", "The gap of these bands, 0.65 eV, is well under HSE06's, 1.97, so their edges may be other states than the real ones, or have other shapes.", "The remaining notes are on the crystal's structure and ground state.", "The magnetic order is undecided, since the lowest states are too close to rank with confidence.", "Without a U, the gap in r²SCAN of a compound with moments on an open d shell can be several times too narrow."], "on_the_method": {"known_error": "We have no test on magnets or on bands as narrow as its electrons', whose masses depend strongly on the functional, and whose real carriers often hop as small polarons."}}, "run_times": {"this_property": ["r²SCAN single point with band energies, 5 runs (9 atoms, 294 k-points, spin-polarised): from 14 s (bands at 50 k-points) to 51 s (bands at 320 k-points) on 16 vCPUs (Intel Xeon), summing to 2.2 min.", "r²SCAN single point with band energies (9 atoms, 294 k-points, bands at 1 k-point, spin-polarised): 29 s on 4 vCPUs (Intel Xeon).", "BoltzTraP2, band interpolation and Boltzmann transport (9 atoms, 3 bands, 346 irreducible k-points): 6 s on 4 vCPUs (AMD EPYC).", "Together these used 38 vCPU-minutes."]}}